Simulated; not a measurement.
{"formula": "LaCuOSe", "space_group": "P4/nmm", "property": "point defect", "of": {"defect": "interstitial H"}, "method": {"name": "r²SCAN supercell at one k-point, searched from several starting structures in PBEsol, corrected for its size, and set against HSE06's band edges", "program": "VASP 6.6.1, with our DFT code for the band edges and the permittivity, and pydefect 0.10.1 for the correction", "known_error": "Hydrogen's levels were 0.07 eV from measured ones on average in eight semiconductors; formation energies were 0.5 eV off for Schottky and Frenkel pairs, nearly all in halides, and a like calculation of neutral oxygen vacancies was 0.8 eV off."}, "notes": ["Charges from +1 to −1 were calculated, in a supercell of 64 atoms whose images lie 11.5 Å apart. There, at one mean-value k-point, away from Γ, VASP relaxed twelve defect structures with PBEsol, and then, with r²SCAN, the best at each charge that the defect held. A relaxation stops, often at its first step in the second functional, once it is predicted to gain under 4 meV more in the first or 8 meV in the second, and that gain is counted. One that runs out of steps may have up to 50 meV left. The size correction (after Kumagai and Oba) uses a static permittivity of 17 to 21 by axis.", "H₂ is taken as no richer than at 1000 K and 1 bar, and all else is at 0 K. Steam and hydrogen's other gaseous compounds are counted only as solids at 0 K, so in a crystal that hydrogen reduces easily the true formation energy is higher.", "Only its likeliest places were calculated, so a lower one may have been missed. Only the nearest neighbours are listed, so longer bonds may be left out. HSE06 often makes so wide a gap too narrow, by a few tenths of an eV or, in the widest, by over 2 eV, so levels may lie further from one edge or both than is given, and one just inside the true gap may be missed. The edges' error also passes into the formation energies of charged states, and of those with a shallow or localised carrier.", "The remaining notes are on the crystal's structure and ground state.", "r²SCAN puts Cu's and Ag's filled d levels too high, so such a compound's gap is typically 0.6 to 1.1 eV too narrow, and can close."], "caution": "Some of these results are doubtful; see the notes after them.", "values": {"host_band_gap_eV": 2.71, "stable_charges": [1, -1], "further_charges_may_be_stable": true, "transition_levels": [{"charges": "+1/-1", "above_valence_band_eV": 1.2, "below_conduction_band_eV": 1.52}], "formation_energy_with_fermi_level_at_valence_band_top_eV": {"+1": 0.9, "-1": 3.3}, "formation_energy_with_fermi_level_in_mid_gap_eV": 1.94, "growth_for_these_energies": {"favours_the_defect": "most", "chemical_potentials_from_elements_at_0_K_eV": {"H": -0.71}, "in_equilibrium_with": ["H₂ gas at 1000 K and 1 bar"]}}, "structure": {"origin_choice": 2, "cell": {"a": 4.057, "c": 8.815}, "sites": [["La", "2c", 0.25, 0.25, 0.3596], ["Cu", "2a", 0.75, 0.25, 0], ["O", "2b", 0.75, 0.25, 0.5], ["Se", "2c", 0.25, 0.25, 0.8331]], "relaxed_in": "r²SCAN", "starting_structure": "a measured one from the Crystallography Open Database"}, "ground_state": {"method": "r²SCAN", "program": "our DFT code", "energy_above_hull_meV_per_atom": 0, "magnetic_order": "none"}, "notes_on_the_results": {"notes": ["Aligned by the mean electrostatic potential, HSE06's valence-band top lies 0.59 eV below r²SCAN's, and its conduction-band bottom 0.26 eV above r²SCAN's, whose gap is 1.86 eV with the supercell's settings. Unless it is said below, a deep level stays put while those edges move, so its depth changes by that edge's shift.", "The level (+1/−1) is where those two charges cross, but the charge 0 may be stable between them, since the search for a trapped hole found only one that has at most a quarter of its orbital on any one atom, and whose depth this method can't give. Such a carrier can still be a small polaron that one atom shares with its neighbours. By r²SCAN or r²SCAN+rVV10, with the self-interaction taken out, most that we examined had over two thirds of their orbital on seven atoms. The charge of +1 may not be stable at all, since the state at a charge of 0 may lie lower.", "At a charge of +1, it has 1 O at 0.98 Å. At a charge of −1, it has 3 Cu at 1.64 to 2.00 Å and 1 La at 2.21 Å, and 2 Cu atoms have moved 0.7 to 0.8 Å towards it.", "Much of the conduction-band bottom lies on La, whose 4f levels r²SCAN misplaces, so the defect's levels are less sure than usual.", "These further numbers aren't settled. A state at a charge of 0 isn't counted, since a carrier might trap itself more deeply. If it is counted, then by r²SCAN's own states, at +1, 0 and −1, the metastable (0/−1) lies 1.14 eV above the valence-band top. At a charge of 0 the search for a trapped hole found one that is bound by 0.95 eV, but only 20% of it lies on its leading atom. The distortion that traps the hole costs 0.33 eV, so that its light would peak at 1.44 eV."]}, "run_times": {"this_property": ["Our DFT code, r²SCAN single point (8 atoms, 64 k-points): 8 s on 4 vCPUs (AMD EPYC).", "Our DFT code, HSE06 single point with band energies (8 atoms, 64 k-points, bands at 2 k-points): 39 s on 16 vCPUs (AMD EPYC).", "Our DFT code, r²SCAN single point with band energies (8 atoms, 128 k-points, bands at 4 k-points): 8 s on 4 vCPUs (AMD EPYC).", "Our DFT code, r²SCAN DFPT Γ-point phonons, permittivity and Born charges with their ground state (8 atoms, 100 k-points, further k-points of its own for the field's response): 32 s on 16 vCPUs (AMD EPYC).", "pydefect, finite-size charge corrections, 18 runs: 2 to 4 s each on 4 vCPUs (AMD EPYC), summing to 49 s.", "Its runs, timed or not, include those on the perfect crystal, and any on an element, but not those behind its hull of competing phases."]}}